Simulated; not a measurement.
{"formula": "HgCd2Cl6", "space_group": "C2/m", "property": "band gap", "method": {"name": "HSE06, without phonons or spin–orbit coupling, but for the values that name the coupling", "program": "dft", "known_error": "In our tests on 31 oxides and halides of Zn, Cd, Ga, In, Ge, Sn or Sb, HSE06's gap was nearly always narrower than the measured one, by 0.55 eV on average."}, "notes": ["The change that spin–orbit coupling makes to the gap is from HSE06 made self-consistent with it.", "Coordinates of k are in the reciprocal axes of the conventional cell."], "values": {"band_gap_eV": 3.8, "gap_type": "indirect", "valence_top_at": "zone-boundary point k = (1, 0, −0.5)", "conduction_bottom_at": "Γ", "least_direct_gap_eV": 4.02, "least_direct_gap_at": "Γ", "band_gap_with_spin_orbit_eV": 3.76, "least_direct_gap_with_spin_orbit_eV": 3.99}, "structure": {"cell": {"a": 13.406, "b": 3.848, "c": 8.859, "beta": 101.2}, "sites": [["Hg", "2a", 0, 0, 0], ["Cd", "4i", 0.3335, 0, 0.6649], ["Cl", "4i", 0.0297, 0, 0.3095], ["Cl", "4i", 0.304, 0, 0.3617], ["Cl", "4i", 0.3587, 0, 0.9679]], "relaxed_in": "r²SCAN+rVV10", "starting_structure": "a calculated one from the Alexandria database"}, "ground_state": {"method": "r²SCAN+rVV10", "program": "dft", "energy_above_hull_meV_per_atom": 11, "band_gap_eV": 2.95, "band_gap_with_spin_orbit_eV": 2.9, "magnetic_order": "none"}, "run_times": {"this_property": ["HSE06 single point with band energies, 2 runs (9 atoms, bands at 1 k-point): 15 s (25 k-points) and 17 s (48 k-points) on 16 vCPUs (Intel Xeon).", "HSE06+SOC single point with band energies (9 atoms, 25 k-points, bands at 1 k-point): 41 s on 16 vCPUs (Intel Xeon).", "Together these used 19 vCPU-minutes."]}}